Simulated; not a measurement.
{"formula": "GeSe1.25S0.75", "space_group": "Fdd2", "property": "random alloy", "of": {"alloy": "Ge(Se1-xSx)2", "x": 0.375}, "method": {"name": "r²SCAN+rVV10 on a special quasirandom cell of 72 atoms, at 0 K and without the entropy of mixing; the gap is HSE06's without spin–orbit coupling, self-consistent on one k-point, plus what a dense mesh adds in the end members, and with degenerate band edges averaged", "program": "The DFT code, and icet 4.0 for the arrangement", "known_error": "In our tests on 150 semiconductors to which it gave 1 to 4 eV, HSE06 missed the measured gap by 0.3 eV on average, and was up to about 1 eV too narrow in ionic ones."}, "notes": ["The distances are means over each shared site's 2 nearest atoms.", "S is spread evenly over 3 kinds of site, though real atoms may prefer one.", "The formation energy is relative to diamond Ge, trigonal Se and orthorhombic S₈.", "Coordinates of k are in the reciprocal axes of the conventional cell."], "caution": "Some of these results are doubtful; see the notes after them.", "structure": {"cell": {"a": 12.146, "b": 23.25, "c": 7.072}, "sites": [["Ge", "8a", 0, 0, 0], ["Ge", "16b", 0.1251, 0.1378, -0.0155], [{"Se": 0.625, "S": 0.375}, "16b", 0.0496, 0.0742, 0.2019], [{"Se": 0.625, "S": 0.375}, "16b", 0.0594, 0.1287, 0.6789], [{"Se": 0.625, "S": 0.375}, "16b", 0.0885, 0.2296, 0.0894]], "relaxed_in": "r²SCAN+rVV10", "starting_structure": "one between the relaxed GeSe2 and GeS2, both begun in the structure of GeSe2, which is a calculated one from the Materials Project"}, "values": {"band_gap_eV": 2.72, "band_gap_with_spin_orbit_eV": 2.71, "gap_type": null, "bowing_at_this_x_eV": null, "end_members_gaps_in_this_structure_eV": {"GeSe2": 2.48, "GeS2": 3.53}, "mixing_energy_meV_per_atom": 3.1, "interaction_parameter_eV_per_shared_site": 0.02, "formation_energy_eV_per_atom": -0.326, "density_g_per_cm3": 3.9, "volume_Å3_per_atom": 27.74, "volume_above_vegards_law_percent": 0.2, "mean_nearest_neighbour_distances_Å": {"Ge–Se": 2.36, "Ge–S": 2.23}}, "ground_state": {"method": "r²SCAN+rVV10", "program": "dft", "energy_above_hull_meV_per_atom": 12}, "notes_on_the_results": {"notes": ["The valence top has only 46% of its weight near k = (1, 0.87, 0.2), unlike an end member's, so the gap counts as neither direct nor indirect. It may be narrower in a larger cell.", "The bowing has no value, since a band edge is unlike the end members'. Taken as they stand, the gaps would give 0.67 eV.", "Among measured and predicted phases the hull is of GeSe2 (I-42d) and GeS2 (I-42d), and lies 9 meV per atom below the end members in this structure, from which the mixing energy is taken.", "The structure is the supercell's average, in GeSe2's symmetry, and the atoms lie up to 0.24 Å from its sites. A learned potential took the relaxation's first steps, and DFT finished it."]}, "run_times": {"this_property": ["r²SCAN+rVV10 single point, 3 runs (18 atoms): from 27 s (15 k-points, spin-polarised) to 43 s (81 k-points) on 4 vCPUs, summing to 99 s.", "r²SCAN+rVV10 relaxation, 3 runs (18 atoms, 15 k-points): from 26 s to 51 s (both of those: 6 steps) on 4 vCPUs, summing to 1.8 min.", "r²SCAN+rVV10 single point with band energies, 6 runs (18 atoms): from 32 s (21 k-points, bands at 28 k-points) to 71 s (4 k-points, bands at 8 k-points) on 4 vCPUs, summing to 5.3 min.", "r²SCAN+rVV10 single point with band energies (72 atoms, 1 k-point, bands at 13 k-points): 1.7 min on 16 vCPUs (Intel Xeon).", "The learned potential PET-MAD, first guess at the structure, which DFT may not use (18 atoms): 15 s on 4 vCPUs (Intel Xeon).", "r²SCAN+rVV10 single point, 4 runs (18 atoms): from 15 s (24 k-points, spin-polarised) to 39 s (32 k-points) on 4 vCPUs (AMD EPYC), summing to 95 s.", "r²SCAN+rVV10 single point (18 atoms, 96 k-points): 11 s on 16 vCPUs (Intel Xeon).", "r²SCAN+rVV10 relaxation, 2 runs (6 steps): 12 s (18 atoms, 20 k-points) and 2.0 min (72 atoms, 2×2×2 k-mesh) on 16 vCPUs (Intel Xeon).", "r²SCAN+rVV10 relaxation (18 atoms, 15 k-points, 5 steps): 35 s on 4 vCPUs (Intel Xeon).", "r²SCAN+rVV10 single point with band energies, 3 runs (18 atoms, 20 k-points): from 8 s (bands at 20 k-points) to 44 s (bands at 55 k-points) on 16 vCPUs (Intel Xeon), summing to 69 s.", "The learned potential PET-MAD, relaxations of the shaken end members, with the choice of their supercell (72 atoms): 50 s on 4 vCPUs (Intel Xeon).", "HSE06 single point with band energies, 4 runs (18 atoms, bands at 8 k-points): from 40 s (20 k-points) to 4.7 min (21 k-points) on 16 vCPUs, summing to 9.6 min.", "icet and the learned potential PET-MAD, search for a special quasirandom structure, and its relaxation to start DFT from (72 atoms): 49 s on 4 vCPUs (Intel Xeon).", "r²SCAN+rVV10+SOC single point with band energies, 2 runs (18 atoms, 4 k-points, bands at 8 k-points): 3.0 to 6.8 min each on 4 vCPUs (Intel Xeon).", "HSE06 single point with unfolded bands, 2 runs (72 atoms, 1 k-point): 22 min (bands at 3 k-points) and 33 min (bands at 5 k-points) on 16 vCPUs (Intel Xeon).", "Together these used 20 vCPU-hours.", "Its runs, timed or not, include those on its pure end members."]}}